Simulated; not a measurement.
{"material": "A stack of MoS₂, WS₂ and MoS₂, from the bottom, stacked as AbA BcB AbA", "series": ["A stack of MoS₂, WS₂ and MoS₂, from the bottom: the stacking changes"], "method": "Plane-wave PAW DFT in VASP, with static nuclei and a dipole correction, for a free-standing stack. It's relaxed in r²SCAN+rVV10 at 380 eV and 12×12 k-points, and again in each of rev-vdW-DF2, optB86b-vdW and LDA, on that method's own lattice. The layers are strained to one lattice, at which their tensions cancel, so there is no moiré. HSE06-D3(BJ) gives single points on the r²SCAN+rVV10 structures, at 350 eV and 9×9 k-points. Levels are generalised Kohn–Sham ones, on the mesh and the lines of symmetry, or for HSE06 on its mesh and at the main method's edges and valleys. Spin–orbit coupling is left out unless it's named, and starts with spin were tried in r²SCAN+rVV10. Each layer's type of structure is assumed, and it may never have been made in that form. The stacking is chosen, and keeps its threefold symmetry. It needn't be the lowest. The FFT grids are set by hand, so that compared runs share them, and VASP warns wherever one is under its accurate size.", "definitions": "A stacking's letters are its planes' sites from the bottom, with capitals for the anions and a space between layers. Two layers are parallel if the sites run the same way from the first plane of each to its second. The binding energy is against the layers alone on the same lattice, per area of one interface, and a spacing is between the facing planes of atoms. The potential's step is the electrostatic potential in the vacuum above less that below, and so is positive where the dipole points up. An electron's vacuum level is that much higher below than above. The polarisation is the dipole per area, which is ε₀ times the step. The moved electrons are those that cross the middle of a gap as the layers are put together.", "known_errors": ["Against measurements, r²SCAN+rVV10's mean absolute error, as a share of their mean, is 16% for the steps of BN's and four dichalcogenides' parallel stacks of 2 to 6 layers (chiefly Wang et al., arXiv:2108.07659, and Cao et al., arXiv:2407.20303; 14 values, mostly too low; 18% in changes between like cases, with 13 of 16 the right way; mark met); 0.3% for hexagonal layers' lattice constants, against their bulk crystals' (11 values, mostly too high; 2.2% in changes between like cases, with 53 of 53 the right way; mark met); 1.6% for the distances between layers' middles, against their bulk crystals' (13 values, mostly too high; 3.4% in changes between like cases, with 67 of 67 the right way; mark met). The marks are our own, and were set beforehand.", "r²SCAN+rVV10's steps are 10% off measured ones in bilayers and 20% in thicker stacks, for BN and dichalcogenides. It puts MoS₂'s above those of WS₂, MoSe₂ and WSe₂, where the one study of all four puts it lowest.", "The LDA has no long-range dispersion. Its binding energies in an early sample of bilayers differ from r²SCAN+rVV10's by 34% (144 cases, mostly below, and 50% at worst).", "Band edges and gaps weren't checked against measurements. These methods' gaps, HSE06's included, are usually under a free layer's quasiparticle gap."], "layers": [{"layer": "MoS₂", "structure": "trigonal prismatic (H)", "r²SCAN+rVV10": {"own_lattice_constant_A": 3.171, "strain_percent": 0.02, "size_of_its_own_step_V": 0.0}}, {"layer": "WS₂", "structure": "trigonal prismatic (H)", "r²SCAN+rVV10": {"own_lattice_constant_A": 3.173, "strain_percent": -0.04, "size_of_its_own_step_V": 0.0}}], "each_layer_against_the_one_below": ["parallel", "parallel"], "lattice_constant_A": {"r²SCAN+rVV10": 3.172, "rev-vdW-DF2": 3.166, "optB86b-vdW": 3.164, "LDA": 3.124}, "binding_energy_meV_per_A2": {"r²SCAN+rVV10": 21.84, "LDA": 12.24}, "spacings_from_the_bottom_A": {"r²SCAN+rVV10": [3.12, 3.12], "rev-vdW-DF2": [3.038, 3.038], "optB86b-vdW": [3.056, 3.056], "LDA": [2.922, 2.922]}, "potential's_step_mV": {"r²SCAN+rVV10": 0.0, "rev-vdW-DF2": 0.0, "optB86b-vdW": 0.0, "LDA": 0.0, "HSE06-D3(BJ)": 0.0}, "methods_agree_on_its_sign": "too small to tell", "polarisation_pC_per_m": {"r²SCAN+rVV10": 0.0, "rev-vdW-DF2": 0.0, "optB86b-vdW": 0.0, "LDA": 0.0, "HSE06-D3(BJ)": 0.0}, "electrons_moved_up_across_each_gap_1e12_per_cm2": {"r²SCAN+rVV10": [0.69, -0.69]}, "gap_eV": {"r²SCAN+rVV10": 1.057, "rev-vdW-DF2": 1.043, "rev-vdW-DF2 with spin–orbit coupling": 1.009, "optB86b-vdW": 1.072, "LDA": 0.965, "HSE06": 1.439}, "valence_and_conduction_edges_against_the_vacuum_above_eV": {"r²SCAN+rVV10": [-5.444, -4.387], "rev-vdW-DF2": [-5.463, -4.42], "rev-vdW-DF2 with spin–orbit coupling": [-5.457, -4.448], "optB86b-vdW": [-5.437, -4.365], "LDA": [-5.37, -4.405], "HSE06": [-5.66, -4.221]}, "their_places": {"r²SCAN+rVV10": ["Γ, with 17%, 66% and 17% on the layers from the bottom", "K, with 50%, 0% and 50% on the layers from the bottom"], "rev-vdW-DF2 with spin–orbit coupling": ["Γ, with 17%, 66% and 17% on the layers from the bottom", "0.53 of the way from Γ to K, with 37%, 26% and 37% on the layers from the bottom"], "HSE06": ["Γ, with 16%, 68% and 16% on the layers from the bottom", "K, with 50%, 0% and 50% on the layers from the bottom"]}, "r²SCAN+rVV10_structure": {"cell_A": [[2.747, -1.586, 0.0], [2.747, 1.586, 0.0], [0.0, 0.0, 30.0]], "fractional_positions": {"S": "0.0000 0.0000 0.2400; 0.0000 0.0000 0.3438; 0.3333 0.3333 0.4478; 0.3333 0.3333 0.5522; 0.0000 0.0000 0.6562; 0.0000 0.0000 0.7600", "Mo": "0.3333 0.3333 0.2919; 0.3333 0.3333 0.7081", "W": "0.6667 0.6667 0.5000"}}, "run_times": ["r²SCAN+rVV10 relaxation in VASP, 8 runs (3 atoms): 49 to 117 s each on 8 vCPUs (AMD EPYC, Intel Xeon).", "r²SCAN+rVV10 relaxation in VASP, 5 runs (3 to 9 atoms): 91 to 256 s each on 16 vCPUs (AMD EPYC, Intel Xeon).", "r²SCAN+rVV10 single point and bands in VASP (9 atoms): 325 s on 16 vCPUs (AMD EPYC).", "rev-vdW-DF2 relaxation in VASP, 11 runs (3 to 9 atoms): 27 to 176 s each on 8 vCPUs (AMD EPYC, Intel Xeon).", "rev-vdW-DF2 single point and bands in VASP (9 atoms): 106 s on 16 vCPUs (AMD EPYC).", "rev-vdW-DF2 single point and bands with spin–orbit coupling in VASP (9 atoms): 327 s on 32 vCPUs (AMD EPYC).", "optB86b-vdW relaxation in VASP, 11 runs (3 to 9 atoms): 33 to 163 s each on 8 vCPUs (AMD EPYC, Intel Xeon).", "optB86b-vdW single point and bands in VASP (9 atoms): 213 s on 16 vCPUs (AMD EPYC).", "LDA relaxation in VASP, 11 runs (3 to 9 atoms): 14 to 181 s each on 8 vCPUs (AMD EPYC, Intel Xeon).", "LDA single point and bands in VASP (9 atoms): 123 s on 16 vCPUs (AMD EPYC).", "r²SCAN+rVV10 single points with spin in VASP (9 atoms): 621 s on 16 vCPUs (AMD EPYC).", "r²SCAN+rVV10 single points of the layers, together and alone, in VASP (9 atoms): 250 s on 16 vCPUs (AMD EPYC).", "HSE06-D3(BJ) single point in VASP (9 atoms): 1,907 s on 32 vCPUs (Intel Xeon)."]}